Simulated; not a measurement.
{"formula": "Zr2NiSi2", "space_group": "C2/m", "property": "relaxed structure and formation energy", "method": {"name": "r²SCAN", "program": "dft", "known_error": "On alloys and other crystals with few anions or none in our tests, it missed measured formation enthalpies by 0.05 eV per atom and volumes by 1.5% on average. Its competing phases and elements may have used one too. Put on one zero, their energies agreed within 0.13 meV per atom in nine of ten, but about one magnetic run in fifty ended in another state."}, "notes": ["A learned potential took the relaxation's first steps, and DFT finished it. No distortion of lower symmetry was looked for, except any that an order of spins or orbitals brings, so the crystal may be unstable against one.", "The hull is built from a list of measured and predicted phases of these elements, in the same method. Most of those were relaxed by a learned potential and then loosely by DFT, which in a few left the potential's cell as it was.", "In our tests the cohesive energies of 22 transition metals missed by 0.4 eV per atom on average, and a compound carries its elements' errors in proportion.", "The states at the Fermi level are averaged over about 0.1 eV.", "A label such as Zr1 counts that element's sites, in the structure's order.", "The formation energy is relative to ω-Zr (lower in r²SCAN than its usual form), ferromagnetic fcc Ni and diamond Si.", "Our list of phases has no other structure of this formula, so none was compared."], "values": {"formation_energy_eV_per_atom": -0.961, "energy_above_hull_meV_per_atom": 0, "cohesive_energy_eV_per_atom": 6.04, "band_gap_eV": 0.0, "states_at_fermi_level_per_eV_per_atom": 0.63, "unenhanced_sommerfeld_coefficient_mJ_per_K2_per_mol_of_atoms": 1.48, "density_g_per_cm3": 6.17, "volume_Å3_per_atom": 16.0, "magnetic_order": "none", "dimensions_of_bonding": 3, "is_polar": false, "nearest_neighbours_Å": {"Ni–Si": 2.27, "Zr–Si": 2.71}, "neighbours": {"Zr1": "7 Si at 2.71 to 3.14 Å, 4 Ni (2 at 2.82, 1 at 2.89 and 1 at 3.00 Å) and 5 Zr at 3.32 to 3.59 Å", "Zr2": "6 Si at 2.78 to 2.86 Å, 2 Ni at 2.99 Å and 7 Zr at 3.29 to 3.59 Å", "Ni": "4 Si (2 at 2.27, 1 at 2.36 and 1 at 2.41 Å) and 6 Zr at 2.82 to 3.00 Å", "Si1": "3 Ni (2 at 2.27 and 1 at 2.41 Å), 1 Si at 2.52 Å and 6 Zr at 2.79 to 3.14 Å", "Si2": "1 Ni at 2.36 Å, 1 Si at 2.43 Å and 7 Zr at 2.71 to 2.86 Å"}, "shortest_distances_of_other_pairs_Å": {"Ni–Ni": 3.18}, "lowest_mixture_of_other_formulas": [{"formula": "Zr3Ni2Si3", "space_group": "Cmcm", "share_of_atoms": 0.533, "formation_energy_eV_per_atom": -0.952, "structure_is_by_analogy": true}, {"formula": "Zr3NiSi3", "space_group": "C2/m", "share_of_atoms": 0.467, "formation_energy_eV_per_atom": -0.97, "structure_is_from": "Alexandria"}], "energy_above_that_mixture_meV_per_atom": -1}, "structure": {"cell": {"a": 9.814, "b": 3.886, "c": 9.501, "beta": 117.97}, "sites": [["Zr", "4i", 0.0014, 0, 0.1752], ["Zr", "4i", 0.1896, 0, 0.6033], ["Ni", "4i", 0.2803, 0, 0.1441], ["Si", "4i", 0.3545, 0, 0.9352], ["Si", "4i", 0.4829, 0, 0.6186]], "relaxed_in": "r²SCAN", "before_relaxation": {"source": "a calculated one from the Alexandria database", "space_group": "C2/m", "cell": {"a": 9.893, "b": 3.9, "c": 9.524, "beta": 117.96}, "sites": [["Zr", "4i", 0.0028, 0, 0.1762], ["Zr", "4i", 0.1899, 0, 0.6033], ["Ni", "4i", 0.2808, 0, 0.1424], ["Si", "4i", 0.3561, 0, 0.9347], ["Si", "4i", 0.4823, 0, 0.618]]}}, "notes_on_the_results": {"notes": ["The relaxed crystal is itself among the listed phases, one built by analogy with a form of Zr₂CoSi₂.", "No lower state came from starting with parallel or opposed spins."]}, "run_times": {"relaxation_and_ground_state": ["The learned potential PET-OMat, first guess at the structure, which DFT may not use (10 atoms): 8 s on 4 vCPUs (AMD EPYC).", "r²SCAN single point, 5 runs (10 atoms): from 11 s (240 k-points, light settings) to 17 s (64 k-points, spin-polarised) on 4 vCPUs (AMD EPYC), summing to 71 s.", "r²SCAN single point, 9 runs: from 9 s (10 atoms, 240 k-points, spin-polarised, light settings) to 30 s (20 atoms, 120 k-points, spin-polarised, light settings) on 16 vCPUs (AMD EPYC), summing to 2.6 min.", "r²SCAN relaxation (10 atoms, 288 k-points, 6 steps): 14 s on 16 vCPUs (AMD EPYC).", "r²SCAN single point with band energies (10 atoms, 300 k-points, bands at 432 k-points): 25 s on 16 vCPUs (AMD EPYC).", "Together these used 57 vCPU-minutes."]}}